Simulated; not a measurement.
{"fragment": "CH2OH", "formula": "CH3O", "face": "HfN(100)", "about": "Part of a network of reactions for the thermal atomic layer deposition of HfN on itself. The slab was cut from the crystal at rev-vdW-DF2's lattice (a = 4.529 Å), and is 6.9 Å thick, with its lowest 50% of atoms held and Hf and N outermost. In rev-vdW-DF2 it had the lowest surface energy of 6 endings with the film's own formula, of 6 low-index faces that aren't polar, each in its smallest cell. In rev-vdW-DF2's tests of this slab with Cl, CO and an adatom, a finer k-mesh than the energies' moved an energy of adsorption by up to 0.02 eV (1.1%), a wider cell (where the site was the same) by 0.01 eV (0.6%), and more held layers by 0.07 eV (3.0%), where the percentages are of those energies' mean size. Its low work function can bring the program's warning of density in the vacuum, but 7.5 Å more vacuum moved the energies of NH₃, NH₂ and Br by at most 0.001 eV (0.1% of their binding). Vibrations are taken on a rigid slab, so by the reduced mass the stretch of a bond to one of its N, other than H's, can be a quarter or more too low.", "method": "Plane-wave PAW DFT. rev-vdW-DF2 made the structures and vibrations, from starts that learned potentials proposed, and r²SCAN+rVV10, optB88-vdW and RPBE are single points on those structures. optB88-vdW is close kin to rev-vdW-DF2, so their agreement shows little, and RPBE has no dispersion, so it binds large fragments too weakly. A star marks what is adsorbed. Each fragment is alone in its cell on a clean face, where a film that grows is crowded and rough. Energies are electronic, with no zero-point energy unless they say so. The slab is Hf40N40, with its lowest 40 atoms held, in a cell of 1.03 nm² by 22.5 Å, with a dipole correction. Its k-mesh is 2×2 shifted for structures and 3×3 for energies, which are extrapolated from a Gaussian smearing of 0.2 eV. Each energy had a search for lower electronic states. rev-vdW-DF2's also tested for a magnet, and the other methods have spin only where it found one. Free molecules and solids were relaxed in rev-vdW-DF2 too, in cells and meshes of their own, and each method has one cutoff for them and the slab. Atoms count as bonded within 1.22 times the sum of their covalent radii plus 0.1 Å, and hollows of different stacking aren't told apart. Wavenumbers are with the slab held still, so by the reduced mass the stretch of a bond to one of its atoms is too low, by up to about half where that atom is much the lighter.", "search": "The learned potential PET-MAD relaxed 40 starts, which were made by docking it at random sites. It then tried 16 changes to the lowest. Another learned potential relaxed 96 more starts. DFT relaxed 2 of the proposed structures.", "known_errors": ["Against 9 binding energies of H, O and small molecules on Ru, Rh and Ir, derived from measurements, the mean absolute error was 0.33 eV (29% of the mean size) in rev-vdW-DF2, 0.49 (43%) in r²SCAN+rVV10, 0.33 (29%) in optB88-vdW and 0.29 (25%) in RPBE. In rev-vdW-DF2, all of them were too strong. RPBE's error is mostly that of NH₃ and two alkanes, which it binds too weakly or not at all. In rev-vdW-DF2, 7 differences between them of over 0.2 eV (0.61 on average) were 25% off, and 100% had the right sign. So rev-vdW-DF2 missed our pass mark (0.2 eV and 25%, with differences under 50% off and 85% right in sign). Trends between faces are barely tested. No measured case had a halogen, a precursor or a large ligand, or was on Mo or a compound.", "A random 75 early fragments were searched again, about three times as hard and from another seed. In rev-vdW-DF2 that found a state over 0.1 eV lower (3% of a mean formation energy) in 6 of them, by at most 0.8 eV. The larger ones among them had had about 50 to 65 starts on PET-MAD, where later ones have 112."], "formation_energy_eV": {"reaction": "CH4(g) + H2O(g) → CH2OH* + 1.5 H2(g)", "rev-vdW-DF2": 0.43, "r²SCAN+rVV10": 0.29, "optB88-vdW": 0.27, "RPBE": 1.11, "range": "0.84 eV, 160% of their mean size (0.16 eV without RPBE)", "signs": "agree"}, "in_rev-vdW-DF2": {"bonded": "C to 1 Hf; O to 1 Hf", "bonds_to_the_slab_Å": {"C1–Hf(s)": [2.38], "O4–Hf(s)": [2.28]}, "own_bonds_Å": {"C1–H2": 1.1, "C1–H3": 1.11, "C1–O4": 1.51, "O4–H5": 0.97}, "bader_charge_e": -0.67, "bader_charges_e": {"C1": -0.03, "H2": -0.03, "H3": -0.04, "O4": -1.11, "H5": 0.55}, "work_function_eV": {"clean": 2.87, "with_it": 2.7}, "d_band_centre_of_the_bonded_atoms_when_clean_eV": 1.44, "largest_move_of_a_slab_atom_Å": 0.18, "wavenumbers_cm-1": "121 124 180 223 324 416 531 767 1071 1162 1223 1401 2878 2932 3635", "structure_Å": "C1 0.00 0.00 2.25; H2 0.71 0.52 2.91; H3 -0.95 -0.10 2.80; O4 0.54 -1.41 2.10; H5 0.46 -1.90 2.93; Hf(s) -0.26 0.85 0.04; Hf(s) 0.74 -2.17 -0.04"}, "run_times": ["a search for a fragment's poses with the learned potential PET-MAD (85 atoms): 174 s on 16 vCPUs (AMD EPYC).", "relaxations with a learned potential, and not DFT (85 atoms): 17 s on one shared H100.", "rev-vdW-DF2 relaxation of a slab, 3 runs (80 to 85 atoms): 41 to 439 s each on 16 vCPUs (AMD EPYC, Intel Xeon).", "rev-vdW-DF2 single point on a slab, with a search for lower electronic states, 3 runs (80 to 85 atoms): 29 to 490 s each on 16 vCPUs (AMD EPYC, Intel Xeon).", "r²SCAN+rVV10 single point on a slab, with a search for lower electronic states, 2 runs (80 to 85 atoms): 163 to 399 s each on 16 vCPUs (AMD EPYC, Intel Xeon).", "optB88-vdW single point on a slab, with a search for lower electronic states, 2 runs (80 to 85 atoms): 72 to 164 s each on 16 vCPUs (AMD EPYC, Intel Xeon).", "RPBE single point on a slab, with a search for lower electronic states, 2 runs (80 to 85 atoms): 51 to 61 s each on 16 vCPUs (AMD EPYC).", "rev-vdW-DF2 force constants of an adsorbate by finite differences in the DFT code (85 atoms): 906 s on 16 vCPUs (Intel Xeon)."]}